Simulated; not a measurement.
{"formula": "Ti2InC", "space_group": "P6_3/mmc", "property": "pair of antisites", "of": {"defect": "In and Ti on each other's sites", "charge": 0}, "method": {"name": "r²SCAN supercell, relaxed in a fixed cell", "program": "dft", "known_error": "It wasn't checked against measurement; in our tests larger cells changed it by up to 0.52 eV, and may change it by more where the two atoms aren't neighbours or leave their sites."}, "notes": ["Two nearby atoms of unlike elements, from among In and Ti, were exchanged in a supercell of 72 atoms that repeats every 9.4 Å, and all atoms were relaxed in the fixed cell."], "structure": {"cell": {"a": 3.132, "c": 14.138}, "sites": [["Ti", "4f", "1/3", "2/3", 0.5785], ["In", "2c", "1/3", "2/3", 0.25], ["C", "2a", 0, 0, 0]], "relaxed_in": "r²SCAN", "starting_structure": "a calculated one from the Materials Project"}, "values": {"energy_to_exchange_two_nearby_atoms_eV": 4.7}, "ground_state": {"method": "r²SCAN", "program": "dft", "energy_above_hull_meV_per_atom": 0, "magnetic_order": "none"}, "notes_on_the_results": {"notes": ["The pair is In–Ti (3.02 Å), whose exchange takes 4.70 eV.", "The mean distance to the atoms that were nearest to each site goes from 3.08 to 3.05 Å with Ti on In's site (5 Ti and 7 In, which end at 2.89 to 3.29 Å) and from 2.12 to 2.39 Å with In on Ti's site (3 C).", "The exchanged atoms' moments: Ti +1.1 μB, against +0.0 on its own site. Each is counted in a sphere whose size follows the atom's shortest bond, so part of a change can come from that. It has a moment of 1.57 μB.", "A learned potential (PET-OMat) gave DFT its first guess, and found no other low minimum by pushing the atoms around this pair, leaving aside any in which it goes back."]}, "run_times": {"this_property": ["The learned potential PET-OMat, relaxations of a supercell with an antisite pair (72 atoms, 1 defect position): 37 s on 16 vCPUs (AMD EPYC).", "r²SCAN relaxation in a fixed cell, 3 runs (72 atoms, 18 k-points): from 59 s (4 steps) to 2.4 min (spin-polarised, 5 steps) on 16 vCPUs (AMD EPYC), summing to 4.7 min.", "r²SCAN single point, 2 runs (72 atoms, spin-polarised): 74 s (18 k-points) and 8.2 min (144 k-points) on 16 vCPUs (AMD EPYC).", "r²SCAN single point, 2 runs (8 atoms): 6 s (162 k-points) and 13 s (1,296 k-points) on 4 vCPUs (AMD EPYC).", "Together these used 4.0 vCPU-hours.", "Its runs, timed or not, include those on the perfect crystal."]}}